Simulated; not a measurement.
{"property": "core-level binding energies and their shifts (XPS)", "surface": "β-Si₃N₄(0001) with 6.0 NH₂ and 6.0 NH per nm²", "species": "SnCl4 (tin tetrachloride), adsorbed whole. Its Sn is bonded to 1 N of the surface. It accepts 2 hydrogen bonds.", "structure_from": "r²SCAN+rVV10 in our DFT code relaxed it, after a search with a learned potential. It's the lowest structure found in which the adsorbate stays whole, and its reactions, which may lead lower, weren't searched for. In that functional it lies at -1.17 eV from the clean slab and the free adsorbate.", "series": ["Core levels after adsorption of the compounds MCl4 on β-Si₃N₄(0001) with 6.0 NH₂ and 6.0 NH per nm², changing the central atom M", "Core levels after adsorption of SnCl4 on the metals, nitrides and oxides that meet in selective deposition, changing the surface"], "slab": "The slab was cut from the bulk crystal, with five atomic planes. Its lowest layers are held at the bulk's places, and their cut bonds are capped with H. Its top was annealed with the learned potential PET-MAD-S 1.6, and r²SCAN+rVV10 then chose among several forms. Here its cell has 45 Si, 69 N, 45 H, Sn and 4 Cl in all, on 1.50 nm², which makes 0.67 of the added species per nm². The crystal's own narrow channels run straight through the slab, to its held back.", "definition": "A binding energy is the energy that takes one electron out of that atom's core shell, with the other electrons relaxed and the nuclei held, as in the main line of an X-ray photoelectron spectrum (XPS). It counts from the clean face's vacuum level, with the substrate's own lines held where they are on the clean face, as spectra are aligned in practice. A measured spectrum counts from the sample's Fermi level, and so lies several eV lower, so it's the distances between the lines here, the substrate's included, that compare with one. A shift is this line less the other, so that a positive one is a higher binding energy. Its initial-state part is the change in the depth of the shell's Kohn–Sham level without a hole, and its final-state part is the rest, which is negative where the hole is better screened. Satellites, multiplets and vibrations are left out.", "method": "Plane-wave PAW DFT in VASP 6.6.1, in r²SCAN, HSE06 and PBEsol, all on that one structure, with a cutoff of 450 eV, real-space projectors, Gaussian smearing of 0.05 eV, the Γ point, and the Coulomb kernel cut off across the vacuum. The PAW files are Si_GW, N_GW, H, Sn_d and Cl_GW. Each energy is the difference of two self-consistent total energies, with and without the hole (ΔSCF). The hole is spherical and has no spin, and the rest of the core is frozen. The runs have no spin. The electron leaves the slab. Our own classical correction turns the thin slab, with a hole in every cell, into a thick solid with one hole. It treats the hole as a charge in a layered dielectric (after Komsa and Pasquarello, Phys. Rev. Lett. 110, 095505, 2013), whose permittivity is the slab's own answer to a field in r²SCAN. With a hole the bands' fillings are held, with few or no empty bands, so VASP's warnings of too few bands and of their order are expected. The energy is minimised until a step gains under 3 meV, or for at most 16 steps (twice, if those still gain over 30), in PBEsol from the ground state's orbitals, and then in each other functional from the last one's. That aims at the state which grows out of the ground state, though where the hole pulls an empty level down, electrons can drift into it. Charges are Bader's, from critic2, and count the hole's own. They're only a rough guide to a shift, since a hole makes its atom's basin swell, and the border between two atoms of one element moves easily. So a species' gain of Bader electrons overstates what the hole draws from the slab, most of all where its atom is bonded to the surface. A bond here is a distance within about 0.4 Å of the sum of two covalent radii.", "scale": "The calculation gives only differences, so each functional is made to match one measured line of each element, which no shift depends on: Sn 3d5/2 at 484.9 eV from the Fermi level in white tin (as given by the X-Ray Data Booklet), with HSE06 made to match r²SCAN on SnMe4 gas instead; Cl 2p3/2 at 207.39 eV in HCl gas (as given by Beach, 1985); N 1s at 405.52 eV in NH3 gas (as given by Jana and Herbert, 2023); Si 2p3/2 at 107.1 eV in SiH4 gas (our estimate from the 107.3 eV that Ozaki et al., 2016 give for Si 2p, which we take for the doublet's centre). ", "known_errors": "Our lab check was on OH, water and small molecules on oxides, half of them on TiO₂. r²SCAN missed 14 measured shifts between two lines of one element in one sample by 0.30 eV on average, or 11% of their mean size (HSE06 by 0.31 eV and PBEsol by 0.29 eV), and by 1.1 at most, and had the right sign in 14 of the 14 of 0.2 eV or more. It missed 4 distances between lines of unlike elements by 0.34 eV on average, or 0.16% (HSE06 by 0.26 eV and PBEsol by 0.53 eV), and by 0.5 at most. That met our own marks. It had no case like this one, with such a species on this sort of substrate, so these values' errors may be larger. The scale of Sn is set in a metallic crystal, and carries over to other materials less well. On such scales r²SCAN's binding energies of gases were off from measurements by -0.1 to +0.1 eV for Sn, -1.2 to -0.3 eV for Ti, -1.1 to -0.3 eV for Cr, +0.3 to +0.4 eV for Fe and +0.2 to +0.9 eV for Co (at most 0.3%), and no other element was tested. A distance between such a line and another element's has that error too, and shifts between like compounds should be surer. On the molecules by which we chose the PAW files, r²SCAN's shifts differed on average from those of all-electron PySCF, whose whole core relaxes, by 0.03 eV for Sn (1%; 5 molecules; 0.17 eV in the final-state part alone), 0.09 eV for Cl (3%; 7 molecules; 0.03 eV in the final-state part alone), 0.04 eV for N (1%; 8 molecules; 0.02 eV in the final-state part alone) and 0.18 eV for Si (7%; 6 molecules; 0.11 eV in the final-state part alone). In tests on a few insulators and semiconductors, a line moved by 0.03 eV on average and 0.16 at most with the holes twice as far apart, at the same coverage (21 holes, in PBEsol); by 0.03 eV on average and 0.10 at most with a thicker slab (9 holes, in PBEsol); by 0.01 eV on average and 0.08 at most with a finer k-mesh (15 holes, in PBEsol); by 0.03 eV on average and 0.13 at most with a cutoff of 600 eV and exact projectors (9 holes, in r²SCAN). Between our thin slabs of one compound, the distance of the substrate's own lines from each other varies by up to about 0.4 eV (0.7 in SrTiO₃). No shift of a surface species from a free molecule was checked against measurements, and such a one also has the error of the face's vacuum level. The lines are for this coverage, and include the field of the species in the other cells. In three PBEsol tests outside metals, a quarter of the coverage moved a line by 0.14 to 0.37 eV, or 14 to 27% of the species' change to the vacuum level. A line also depends on its structure: bonds 0.02 Å shorter moved one molecule's Hf 4f by 0.22 eV.", "substrate": {"about": "Its own lines are of a hole on one atom near the clean slab's middle, which is only 4 Å under its outermost atoms, moved by their initial-state shifts to the mean of that element's atoms there.", "binding_energy_eV": {"Si 2p3/2": {"r²SCAN": 104.67, "HSE06": 104.68, "PBEsol": 104.55}, "N 1s": {"r²SCAN": 400.42, "HSE06": 400.44, "PBEsol": 400.55}}, "standard_deviation_of_those_atoms'_levels_in_r²SCAN_eV": {"Si": 0.05, "N": 0.1}, "electronic_permittivity_in_the_slab's_middle_in_r²SCAN": 4.0, "change_of_the_vacuum_level_from_the_clean_face's_in_r²SCAN_eV": 1.44}, "lines": [{"line": "Sn 3d5/2", "atom": "Sn1", "which_is": "Sn in SnCl4, bonded to 4 Cl, and to N of the surface", "atoms_like_it_with_itself": 1, "bond_lengths_ang": {"Cl": [2.35, 2.35, 2.4, 2.42], "surface N": [2.15]}, "height_over_the_clean_face's_outermost_heavy_atom_ang": 2.1, "rerun": "So r²SCAN and HSE06 were run again from r²SCAN's own ground state, which stops sooner, with less of that transfer, and those are the values here. Where a transfer is real, the first value may be the better one. PBEsol's correction for the images takes the new dipole too. At first r²SCAN gave 491.59 eV.", "doubt": "Its energy was slow to settle, probably as electrons drifted into a level that the hole pulls down. So every functional's value may include some or all of that transfer, and a measured line may be split, or lie higher. ", "binding_energy_eV": {"r²SCAN": 491.82, "HSE06": 491.94, "PBEsol": 491.49}, "shifts": [{"from": "free SnCl4's Sn bonded to 4 Cl", "eV": {"r²SCAN": -3.17, "HSE06": -3.12, "PBEsol": -3.23}, "initial-state_part_in_r²SCAN_eV": -2.0, "final-state_part_in_r²SCAN_eV": -1.17}], "in_r²SCAN": {"bader_charge_without_and_with_the_hole_e": [2.1, 2.25], "species'_gain_of_bader_electrons_with_the_hole": 0.28, "correction_for_the_hole's_images_already_included_eV": 2.35}}, {"line": "Cl 2p3/2", "atom": "Cl2", "which_is": "Cl in SnCl4, bonded to Sn", "atoms_like_it_with_itself": 4, "bond_lengths_ang": {"Sn": [2.4]}, "hydrogen_bonds": ["accepted from N, 2.49 Å from the H", "accepted from N, 2.59 Å from the H"], "height_over_the_clean_face's_outermost_heavy_atom_ang": 2.1, "binding_energy_eV": {"r²SCAN": 202.75, "HSE06": 202.73, "PBEsol": 202.76}, "shifts": [{"from": "free SnCl4's Cl bonded to Sn", "eV": {"r²SCAN": -3.53, "HSE06": -3.56, "PBEsol": -3.5}, "initial-state_part_in_r²SCAN_eV": -2.45, "final-state_part_in_r²SCAN_eV": -1.08}], "in_r²SCAN": {"bader_charge_without_and_with_the_hole_e": [-0.6, 0.07], "species'_gain_of_bader_electrons_with_the_hole": 0.16, "range_of_the_like_atoms'_initial-state_shifts_from_this_one_eV": [-0.16, 0.38], "correction_for_the_hole's_images_already_included_eV": 2.4}}, {"line": "N 1s", "atom": "N3", "which_is": "surface N bonded to 2 H and Si, and to Sn of the species", "atoms_like_it_with_itself": 1, "bond_lengths_ang": {"H": [1.03, 1.05], "Si": [1.81], "species Sn": [2.15]}, "hydrogen_bonds": ["donated to N, 2.23 Å from the H", "donated to N, 1.81 Å from the H"], "height_over_the_clean_face's_outermost_heavy_atom_ang": -0.1, "binding_energy_eV": {"r²SCAN": 403.07, "HSE06": 403.15, "PBEsol": 403.01}, "shifts": [{"from": "the substrate's own line", "eV": {"r²SCAN": 2.65, "HSE06": 2.71, "PBEsol": 2.46}, "initial-state_part_in_r²SCAN_eV": 2.4, "final-state_part_in_r²SCAN_eV": 0.25}], "in_r²SCAN": {"bader_charge_without_and_with_the_hole_e": [-1.63, -1.46], "correction_for_the_hole's_images_already_included_eV": 2.18}}], "agreement_of_the_functionals": {"shifts_whose_sign_they_agree_on": 3, "shifts_whose_sign_they_disagree_on": 0, "their_mean_span": "0.14 eV, or 4% of the shifts' mean size"}, "clean_face's_top_atoms'_binding_energies_in_r²SCAN_eV": ["N bonded to 2 H and Si, 0.0 Å deep: 402.16", "N bonded to H and 2 Si, 1.5 Å deep: 400.95", "N bonded to 3 Si, 1.2 Å deep: 400.59", "N bonded to 3 Si, 2.9 Å deep: 400.64"], "structure": {"about": "In Å, with z along the outward normal. The atoms with lines are numbered, and the rest of the species and the slab's nearest atoms follow.", "cell_ang": [[13.158, 0.0, 0.0], [-6.579, 11.395, 0.0], [0.0, 0.0, 22.0]], "atoms": ["Sn1 0.00 0.00 0.00", "Cl2 -2.15 1.06 0.01", "N3 0.07 -0.16 -2.14", "Cl 2.18 -1.06 -0.07", "Cl -0.92 -1.93 0.97", "Cl 0.97 1.93 0.93", "H 1.09 -0.17 -2.30", "H -0.19 -1.14 -2.39", "Si -0.53 0.84 -3.53", "H -3.42 -0.08 -1.80", "H -1.54 3.26 -1.23", "H 1.85 3.18 -1.19", "N 0.13 -2.50 -3.55", "H 0.95 -2.66 -2.94", "N -0.10 -0.05 -4.95", "N 0.14 2.39 -3.32", "N -2.21 0.96 -3.53", "H -2.57 1.61 -2.83", "H 4.78 -0.70 -1.34", "N 2.50 1.03 -3.55", "H -1.41 -4.10 -1.20", "H 3.01 0.68 -2.74", "Si 0.62 -1.63 -4.95", "N -4.37 -0.29 -2.06", "N -1.90 3.69 -2.07", "N 4.73 0.03 -2.03", "H -4.91 -0.51 -1.24", "H 1.70 -4.25 -1.25", "H 3.92 -2.29 -2.81", "H 4.62 0.92 -1.56"]}, "run_times": ["the ground state of a slab in VASP, in PBEsol and then r²SCAN and then HSE06, with its answer to a field (164 atoms): 1,699 s on 16 vCPUs (Intel Xeon).", "a core hole of a slab in VASP, in PBEsol and then r²SCAN and then HSE06, 3 runs (164 atoms): 809 to 1,999 s each on 16 vCPUs (AMD EPYC, Intel Xeon).", "a core hole of a slab in VASP, in r²SCAN and then HSE06 (164 atoms): 1,128 s on 16 vCPUs (AMD EPYC)."]}